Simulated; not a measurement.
{"formula": "HgRhF6", "space_group": "R-3", "property": "infrared spectrum", "method": {"name": "r²SCAN, from the harmonic vibrations at Γ and the Born charges, with those charges from Berry phases, and with the electronic permittivity in HSE06", "program": "dft", "known_error": "In our tests of r²SCAN on 200 measured infrared and Raman lines of 41 crystals, half of the frequencies were within 1.6% and nine in ten within 7%, soft ones worst, but no intensity was compared with a measurement; none of those tests was on a magnet."}, "notes": ["In our tests HSE06's electronic permittivity was 5% below the measured one in MnO, and 7 to 25% below PBEsol+U's in four oxides.", "By symmetry, the optical modes are 3Ag + 3Eg, seen in Raman spectra alone; and 4Au + 4Eu, seen in infrared spectra alone.", "Only a few kinds of bond are examined in naming a mode's motion, so it may also stretch others.", "The magnetic order has less symmetry than the atoms, and the modes are averaged over its domains, so any splitting that it causes is left out.", "The lines are at their harmonic, transverse frequencies. Stability away from Γ wasn't calculated. Intensities are areas, averaged over directions and for a mole of the formula as it's written. A relative one has the largest as 100, and is null where symmetry forbids the line. Brackets give the direction of the field that is absorbed. Only the main shares of the kinetic energy are given.", "The values leave out spin–orbit coupling.", "The remaining notes are on the crystal's structure and ground state.", "The magnetic orders were compared without spin–orbit coupling, which is strong on Rh, and can change which is lowest.", "r²SCAN can choose the wrong magnetic order, or give one to a crystal that really has none."], "caution": "The crystal's structure or ground state is in some doubt; see the notes after the results.", "structure": {"cell": {"a": 5.146, "c": 14.646}, "sites": [["Hg", "3a", 0, 0, 0], ["Rh", "3b", 0, 0, 0.5], ["F", "18f", 0.0202, 0.3784, 0.0899]], "relaxed_in": "r²SCAN", "starting_structure": "a calculated one from the Materials Project"}, "values": {"infrared_active_lines": 8, "strongest_line_cm-1": 553, "its_intensity_km_per_mol": 1240, "total_intensity_km_per_mol": 2302, "highest_polar_longitudinal_frequency_cm-1": 650, "lines": [{"frequency_cm-1": 101, "symmetry": "Eu (⊥ c)", "relative_intensity": 10, "raman_active": false, "kinetic_energy": "Hg 44%, F 38%, Rh 18%"}, {"frequency_cm-1": 102, "symmetry": "Eg", "relative_intensity": null, "raman_active": true, "kinetic_energy": "F 100%", "motion": "turns RhF₆ groups"}, {"frequency_cm-1": 105, "symmetry": "Au (∥ c)", "relative_intensity": 7, "raman_active": false, "kinetic_energy": "Hg 47%, F 39%"}, {"frequency_cm-1": 178, "symmetry": "Eg", "relative_intensity": null, "raman_active": true, "kinetic_energy": "F 100%", "motion": "bends RhF₆ groups"}, {"frequency_cm-1": 189, "symmetry": "Ag", "relative_intensity": null, "raman_active": true, "kinetic_energy": "F 100%", "motion": "turns RhF₆ groups"}, {"frequency_cm-1": 189, "symmetry": "Eu (⊥ c)", "relative_intensity": 0, "raman_active": false, "kinetic_energy": "F 81%", "motion": "bends RhF₆ groups"}, {"frequency_cm-1": 248, "symmetry": "Ag", "relative_intensity": null, "raman_active": true, "kinetic_energy": "F 100%", "motion": "bends RhF₆ groups"}, {"frequency_cm-1": 253, "symmetry": "Au (∥ c)", "relative_intensity": 0, "raman_active": false, "kinetic_energy": "F 70%, Rh 30%", "motion": "bends RhF₆ groups"}, {"frequency_cm-1": 308, "symmetry": "Au (∥ c)", "relative_intensity": 3, "raman_active": false, "kinetic_energy": "F 95%", "motion": "bends RhF₆ groups"}, {"frequency_cm-1": 324, "symmetry": "Eg", "relative_intensity": null, "raman_active": true, "kinetic_energy": "F 100%", "motion": "stretches Rh–F antisymmetrically"}, {"frequency_cm-1": 333, "symmetry": "Eu (⊥ c)", "relative_intensity": 6, "raman_active": false, "kinetic_energy": "F 83%", "motion": "bends RhF₆ groups"}, {"frequency_cm-1": 553, "symmetry": "Eu (⊥ c)", "relative_intensity": 100, "raman_active": false, "kinetic_energy": "F 70%, Rh 30%", "motion": "stretches Rh–F antisymmetrically"}, {"frequency_cm-1": 560, "symmetry": "Au (∥ c)", "relative_intensity": 59, "raman_active": false, "kinetic_energy": "F 70%, Rh 30%", "motion": "stretches Rh–F antisymmetrically"}, {"frequency_cm-1": 584, "symmetry": "Ag", "relative_intensity": null, "raman_active": true, "kinetic_energy": "F 100%", "motion": "stretches Rh–F symmetrically"}]}, "ground_state": {"method": "r²SCAN", "program": "dft", "energy_above_hull_meV_per_atom": 0, "magnetic_order": "antiferromagnetic", "kind_of_order_is_decided_in_this_method": false}, "notes_on_the_results": {"notes": ["The Born charges, as means over directions and each element's atoms, are 2.95 for Hg, 3.67 for Rh and −1.10 for F. A line's dipole needn't follow from the mean Born charges, since their principal values run from −2.29 to −0.49 for F.", "The remaining notes are on the crystal's structure and ground state.", "The magnetic order is undecided, since the lowest states are too close to rank with confidence.", "The gap depends on the order: in r²SCAN and on the same k-points, another state, with a net moment of 1.0 μB per formula unit, has a gap that is 0.10 eV narrower.", "Without a U, the gap in r²SCAN of a compound with moments on an open d shell can be several times too narrow."]}, "run_times": {"this_property": ["r²SCAN finite-difference Γ-point phonons with their ground state (16 atoms, 196 k-points, spin-polarised): 38 min on 16 vCPUs (Intel Xeon).", "r²SCAN single point with Berry-phase polarisation, 25 runs (16 atoms, 245 k-points, spin-polarised): 51 s to 2.3 min each on 16 vCPUs (Intel Xeon), summing to 39 min.", "HSE06 single point (16 atoms, 48 k-points, spin-polarised): 2.0 min on 16 vCPUs (Intel Xeon).", "HSE06 DFPT permittivity and Born charges with their ground state (16 atoms, 48 k-points, further k-points of its own for the field's response, spin-polarised): 9.8 min on 32 vCPUs (Intel Xeon).", "Together these used 26 vCPU-hours."]}}